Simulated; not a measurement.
{"formula": "Sr3O2(SO4)", "space_group": "Cmc2_1", "property": "phonon spectrum", "method": {"name": "harmonic phonons by finite displacements in r²SCAN", "program": "The DFT code for the forces and phonopy 4.13 for the interpolation, with our own scripts for the force constants and sums", "known_error": "In our tests of r²SCAN on insulators without moments, the highest optical frequency at Γ, without any longitudinal shift, was typically 1.3% from the measured one (91 crystals) and the entropy at 298 K 1.2% (62), with nine in ten within about 6 and 4%, but one soft polar mode was 30% too low."}, "notes": ["The force constants are from frozen waves at 6 distinct wavevectors, on a superlattice that is at least 12 Å across.", "The LO–TO splitting is from Born charges and ε∞ found by perturbation theory with r²SCAN.", "The optical frequencies at Γ are without the shift of the longitudinal modes.", "The sums over the modes are given whether or not the crystal survives to each temperature, and leave out anharmonicity and thermal expansion.", "An instability between the calculated wavevectors could be missed, as could a weak one to a uniform strain.", "The Debye temperature is that of a Debye spectrum with the same mean frequency, and can lie far from the usual one, which rests on the sound waves.", "The dispersion's lines are in the reciprocal axes of the conventional cell, and run from Γ up to the wave that doubles the primitive cell. A point with * is interpolated, which is least sure for the lowest branches, and can make a real mode imaginary. At ζ = 0 the longitudinal modes have their shift for that direction.", "Wavevectors q are in the reciprocal axes of the conventional cell. After ≡ comes the shortest equivalent one.", "The remaining notes are on the crystal's structure and ground state.", "The gap in r²SCAN is typically 20 to 30% too narrow, by our tests."], "caution": "Some of these results are doubtful; see the notes after them.", "structure": {"cell": {"a": 9.627, "b": 11.678, "c": 6.05}, "sites": [["Sr", "4a", 0, 0.0882, 0], ["Sr", "8b", 0.2131, 0.3976, 0.002], ["S", "4a", 0, 0.3252, 0.5039], ["O", "4a", 0, 0.2951, 0.7445], ["O", "4a", 0, 0.4517, 0.4792], ["O", "8b", 0.1255, 0.2773, 0.3954], ["O", "8b", 0.163, 0.0012, 0.25]], "relaxed_in": "r²SCAN", "starting_structure": "a calculated one from the Alexandria database"}, "values": {"has_imaginary_modes": null, "highest_frequency_cm-1": 1137, "optical_frequencies_at_gamma_cm-1": [24, 45, 51, 69, 74, 86, 92, 95, 99, 104, 114, 118, 121, 122, 123, 128, 143, 149, 154, 159, 164, 172, 172, 184, 204, 207, 229, 258, 267, 319, 337, 373, 390, 396, 399, 403, 432, 439, 448, 456, 479, 526, 542, 596, 597, 602, 604, 610, 612, 964, 964, 1060, 1073, 1084, 1093, 1115, 1117], "highest_longitudinal_frequency_at_gamma_cm-1": 1137, "frequencies_at_zone_boundary_cm-1": {"q = (1, 0, 0) ≡ (0, 1, 0)": [10, 27, 42, 56, 58, 71, 77, 78, 86, 104, 105, 108, 114, 120, 120, 127, 127, 129, 134, 139, 151, 158, 160, 165, 167, 172, 175, 198, 207, 224, 258, 268, 316, 336, 375, 394, 402, 402, 433, 434, 441, 448, 449, 501, 524, 547, 596, 599, 600, 607, 611, 614, 964, 965, 1063, 1066, 1094, 1107, 1132, 1135], "q = (1, 0, 1/2)": [27, 27, 67, 67, 84, 84, 86, 86, 91, 91, 101, 101, 109, 109, 116, 116, 123, 123, 128, 128, 147, 147, 171, 171, 175, 175, 203, 203, 204, 204, 297, 297, 333, 333, 357, 357, 434, 434, 446, 446, 450, 450, 485, 485, 500, 500, 596, 596, 603, 603, 613, 613, 965, 965, 1070, 1070, 1108, 1108, 1120, 1120], "q = (0, 0, 1/2)": [27, 27, 50, 50, 67, 67, 85, 85, 85, 85, 89, 89, 104, 104, 126, 126, 128, 128, 129, 129, 142, 142, 158, 158, 171, 171, 209, 209, 213, 213, 297, 297, 326, 326, 356, 356, 425, 425, 445, 445, 453, 453, 487, 487, 520, 520, 596, 596, 602, 602, 615, 615, 966, 966, 1084, 1084, 1104, 1104, 1107, 1107], "q = (1/2, 1/2, 0)": [29, 32, 44, 46, 59, 64, 69, 81, 81, 84, 92, 108, 112, 121, 122, 125, 126, 129, 135, 138, 147, 151, 166, 170, 171, 173, 174, 199, 207, 228, 258, 267, 323, 340, 374, 395, 399, 402, 432, 438, 445, 450, 462, 485, 531, 543, 597, 597, 602, 607, 612, 612, 964, 964, 1063, 1067, 1087, 1112, 1124, 1136], "q = (1/2, 1/2, 1/2)": [31, 31, 61, 61, 70, 70, 84, 84, 92, 92, 98, 98, 108, 108, 118, 118, 121, 121, 134, 134, 147, 147, 156, 156, 172, 172, 206, 206, 213, 213, 298, 298, 328, 328, 359, 359, 429, 429, 441, 441, 457, 457, 486, 486, 508, 508, 596, 596, 603, 603, 613, 613, 965, 965, 1073, 1073, 1100, 1100, 1122, 1122]}, "dispersion_cm-1": {"(ζ, 0, 0)": {"ζ = 0": [0, 0, 0, 24, 45, 52, 69, 76, 86, 92, 95, 99, 104, 115, 118, 121, 122, 128, 143, 144, 149, 154, 159, 164, 172, 182, 184, 204, 207, 229, 257, 267, 319, 337, 373, 394, 399, 403, 432, 439, 448, 448, 479, 489, 526, 542, 596, 597, 602, 610, 610, 612, 964, 964, 1060, 1073, 1084, 1115, 1117, 1137], "ζ = 1/2*": [28, 39, 45, 52, 53, 63, 69, 75, 84, 84, 92, 104, 113, 121, 124, 124, 127, 131, 133, 139, 147, 150, 162, 164, 171, 176, 177, 200, 206, 228, 258, 267, 321, 338, 374, 395, 402, 412, 432, 438, 441, 448, 451, 499, 530, 541, 597, 597, 601, 609, 612, 613, 964, 964, 1063, 1067, 1086, 1116, 1124, 1133], "ζ = 1": [10, 27, 42, 56, 58, 71, 77, 78, 86, 104, 105, 108, 114, 120, 120, 127, 127, 129, 134, 139, 151, 158, 160, 165, 167, 172, 175, 198, 207, 224, 258, 268, 316, 336, 375, 394, 402, 402, 433, 434, 441, 448, 449, 501, 524, 547, 596, 599, 600, 607, 611, 614, 964, 965, 1063, 1066, 1094, 1107, 1132, 1135]}, "(0, ζ, 0)": {"ζ = 0": [0, 0, 0, 24, 45, 51, 69, 74, 87, 92, 97, 99, 104, 114, 121, 122, 122, 123, 128, 149, 151, 154, 164, 172, 172, 183, 190, 204, 207, 229, 257, 267, 319, 337, 374, 390, 396, 403, 432, 432, 448, 448, 456, 479, 526, 552, 597, 600, 602, 604, 610, 615, 964, 964, 1060, 1074, 1093, 1115, 1117, 1131], "ζ = 1/2*": [15, 30, 40, 51, 52, 59, 67, 72, 84, 93, 103, 109, 109, 111, 120, 123, 126, 127, 130, 140, 150, 162, 163, 171, 174, 175, 177, 201, 208, 227, 258, 267, 317, 337, 375, 393, 398, 403, 431, 434, 444, 448, 453, 491, 525, 550, 596, 600, 601, 606, 610, 614, 964, 965, 1061, 1070, 1093, 1112, 1124, 1132], "ζ = 1": [10, 27, 42, 56, 58, 71, 77, 78, 86, 104, 105, 108, 114, 120, 120, 127, 127, 129, 134, 139, 151, 158, 160, 165, 167, 172, 175, 198, 207, 224, 258, 268, 316, 336, 375, 394, 402, 402, 433, 434, 441, 448, 449, 501, 524, 547, 596, 599, 600, 607, 611, 614, 964, 965, 1063, 1066, 1094, 1107, 1132, 1135]}, "(0, 0, ζ)": {"ζ = 0": [0, 0, 0, 24, 51, 61, 69, 74, 86, 94, 95, 104, 109, 114, 118, 122, 123, 126, 131, 143, 149, 156, 159, 164, 172, 172, 184, 204, 207, 229, 267, 272, 319, 337, 373, 390, 396, 399, 431, 439, 448, 456, 479, 509, 526, 542, 596, 599, 602, 604, 612, 616, 964, 966, 1073, 1084, 1093, 1099, 1117, 1121], "ζ = 1/4*": [25, 25, 26, 49, 49, 72, 74, 79, 86, 89, 95, 96, 111, 112, 114, 121, 122, 124, 133, 137, 141, 153, 156, 167, 171, 171, 188, 207, 214, 223, 277, 289, 314, 341, 359, 374, 410, 426, 430, 441, 447, 459, 471, 512, 517, 534, 596, 598, 602, 603, 613, 616, 965, 966, 1075, 1093, 1095, 1096, 1113, 1117], "ζ = 1/2": [27, 27, 50, 50, 67, 67, 85, 85, 85, 85, 89, 89, 104, 104, 126, 126, 128, 128, 129, 129, 142, 142, 158, 158, 171, 171, 209, 209, 213, 213, 297, 297, 326, 326, 356, 356, 425, 425, 445, 445, 453, 453, 487, 487, 520, 520, 596, 596, 602, 602, 615, 615, 966, 966, 1084, 1084, 1104, 1104, 1107, 1107]}}, "density_of_states": {"bin_width_cm-1": 100, "percent_of_modes": [19, 26, 8, 7, 13, 7, 7, 0, 0, 3, 5, 5]}, "mean_frequency_cm-1": 372, "mean_frequency_by_element_cm-1": {"Sr": 140, "S": 664, "O": 439}, "debye_temperature_of_the_mean_frequency_K": 714, "widest_gap_cm-1": 348, "branch_groups": [{"branches": 30, "range_cm-1": [0, 229], "kinetic_energy_percent": {"Sr": 57, "O": 37}}, {"branches": 16, "range_cm-1": [257, 552], "kinetic_energy_percent": {"O": 94}}, {"branches": 6, "range_cm-1": [595, 616], "kinetic_energy_percent": {"O": 79, "S": 20}}, {"branches": 2, "range_cm-1": [964, 966], "kinetic_energy_percent": {"O": 98}}, {"branches": 6, "range_cm-1": [1060, 1137], "kinetic_energy_percent": {"O": 55, "S": 45}}], "zero_point_energy_meV_per_atom": 69.2, "vibrational_free_energy_meV_per_atom": {"50 K": 69, "100 K": 65, "200 K": 51, "298 K": 29, "600 K": -73, "1000 K": -263}, "vibrational_entropy_J_per_K_mol_atoms": {"50 K": 3.4, "100 K": 8.9, "200 K": 18.0, "298 K": 24.8, "600 K": 39.4, "1000 K": 51.3}, "isochoric_heat_capacity_J_per_K_mol_atoms": {"50 K": 5.6, "100 K": 10.4, "200 K": 15.7, "298 K": 18.7, "600 K": 22.6, "1000 K": 24.0}, "isochoric_specific_heat_at_298_K_J_per_g_K": 0.479, "mean_on_site_force_constant_N_per_m": {"Sr": 139, "S": 1190, "O": 271}, "rms_displacement_along_one_axis_at_298_K_Å": null, "rms_displacement_along_one_axis_at_0_K_Å": null, "rms_displacement_by_axis_at_298_K_Å": null}, "ground_state": {"method": "r²SCAN", "program": "dft", "energy_above_hull_meV_per_atom": 110, "magnetic_order": "none"}, "notes_on_the_results": {"notes": ["The mode of 10 cm⁻¹ at the zone-boundary point q = (1, 0, 0) ≡ (0, 1, 0) is within the calculation's noise of zero, and so might be imaginary.", "The zone's boundary is listed only where a wave doubles the cell. The softest mode there has 65% of its kinetic energy on Sr and 28% on O, and moves the atoms mostly along c.", "A mode at Γ or on the zone's boundary is too soft, beside the calculation's noise, to be sure of its frequency or that it's real, so the displacements are unsettled and may be far off, and the sums at 50 to 200 K are less sure than the rest."]}, "run_times": {"this_property": ["r²SCAN single point (20 atoms, 64 k-points): 33 s on 4 vCPUs (Intel Xeon).", "r²SCAN single point, 145 runs: from 7 s (20 atoms, 64 k-points) to 73 s (40 atoms, 32 k-points) on 16 vCPUs, summing to 55 min.", "r²SCAN DFPT permittivity and Born charges with their ground state (20 atoms, 32 k-points, further k-points of its own for the field's response): 24 s on 16 vCPUs (Intel Xeon).", "phonopy, phonon spectrum and thermal properties from given force constants (20 atoms): 7 s on 4 vCPUs (Intel Xeon).", "phonopy, phonon density of states from given force constants (20 atoms): 2 s on 4 vCPUs (Intel Xeon).", "phonopy, phonon dispersion from given force constants (20 atoms): 2 s on 4 vCPUs (Intel Xeon).", "Together these used 15 vCPU-hours."]}}